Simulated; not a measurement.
{"formula": "Pd(BF4)F", "space_group": "P4/n", "property": "electronic permittivity and Born charges", "method": {"name": "HSE06 perturbation theory, with the ions held, on the structure from r²SCAN, in its magnetic order and averaged over that order's domains", "program": "dft", "known_error": "In our tests of HSE06 on 15 magnetic insulators, beside four in which it gave no value or didn't finish, the electronic permittivity was typically 6% from the measured one, and no crystal's mean error was much over 10%, except in two compounds of Eu, whose values were 20 and 51% too high, but no tested crystal had a moment on a 4d or 5d metal."}, "notes": ["The indices and the reflectance, at normal incidence, hold well below the gap and above the vibrations, and the polarisability is by Clausius and Mossotti's relation. A single permittivity is a mean over directions, and the single index and the reflectance follow from the mean electronic permittivity. The principal indices are listed lowest first, and the birefringence is their spread.", "Tensors have x along a and y in the plane of a and b, and a Born tensor is that of the atom at its site's listed position, with a row for each direction of the field. An element's sites are numbered in the structure's order.", "The structure's stability wasn't tested in HSE06.", "The remaining notes are on the crystal's structure and ground state.", "r²SCAN can choose the wrong magnetic order, or give one to a crystal that really has none."], "caution": "The crystal's structure or ground state is in some doubt; see the notes after the results.", "structure": {"origin_choice": 2, "cell": {"a": 6.504, "c": 4.145}, "sites": [["Pd", "2c", 0.25, 0.25, 0.183], ["B", "2a", 0.25, 0.75, 0], ["F", "2c", 0.25, 0.25, 0.6833], ["F", "8g", 0.0876, 0.6827, 0.8041]], "relaxed_in": "r²SCAN", "starting_structure": "a calculated one, made by putting other elements into a structure from the Materials Project or the Crystallography Open Database and relaxing it with the learned potential PET-OMat"}, "values": {"electronic_permittivity": 2.46, "refractive_index": 1.57, "principal_refractive_indices": [1.474, 1.474, 1.743], "birefringence": 0.269, "reflectance_below_the_gap": 0.049, "electronic_polarisability_Å3_per_formula_unit": 6.85, "electronic_permittivity_tensor": [[2.17, 0, 0], [0, 2.17, 0], [0, 0, 3.04]], "born_charges_e": [{"site": "Pd", "mean": 2.5, "tensor": [[2.22, -0.06, 0], [0.06, 2.22, 0], [0, 0, 3.05]]}, {"site": "B", "mean": 2.54, "tensor": [[2.72, 0.35, 0], [-0.35, 2.72, 0], [0, 0, 2.19]]}, {"site": "F1", "mean": -1.22, "tensor": [[-0.55, 0.01, 0], [-0.01, -0.55, 0], [0, 0, -2.56]]}, {"site": "F2", "mean": -0.95, "tensor": [[-1.6, -0.18, -0.44], [-0.03, -0.6, -0.1], [-0.29, -0.1, -0.67]]}]}, "ground_state": {"method": "r²SCAN", "program": "dft", "energy_above_hull_meV_per_atom": 0, "magnetic_order": "antiferromagnetic"}, "notes_on_the_results": {"notes": ["The remaining notes are on the crystal's structure and ground state.", "Without a U, the gap in r²SCAN of a compound with moments on an open d shell can be several times too narrow."]}, "run_times": {"this_property": ["HSE06 single point (28 atoms, 3×3×3 k-mesh, spin-polarised): 49 s on 16 vCPUs (AMD EPYC).", "HSE06 DFPT permittivity and Born charges with their ground state (28 atoms, 3×3×3 k-mesh, further k-points of its own for the field's response, spin-polarised): 13 min on 32 vCPUs (AMD EPYC).", "Together these used 7.1 vCPU-hours."]}}